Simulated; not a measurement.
{"formula": "C10H22O2", "space_group": "P2_1/c", "property": "band gap", "method": {"name": "HSE06, without phonons or spin–orbit coupling, but for the values that name the coupling", "program": "dft", "known_error": "In our tests on crystals of molecules or rare-gas atoms, HSE06's gap was 2 to 4.6 eV narrower than our G₀W₀'s and 3.8 narrower than one measured band gap, though 0.3 above one edge of absorption."}, "notes": ["HSE06's band edges were sought on its k-mesh, at points where the ground state's bands lie at or near their edges, and where its own levels pointed to a narrower gap. So a place that symmetry doesn't fix is usually taken from those bands, and is only rough.", "Coordinates of k are in the reciprocal axes of the conventional cell."], "values": {"band_gap_eV": 7.51, "gap_type": "indirect", "valence_top_at": "zone-boundary point k = (0.5, 0, 0)", "conduction_bottom_at": "near k = (0.14, 0, 0)", "least_direct_gap_eV": 7.59, "least_direct_gap_at": "near k = (0.2, 0, 0)", "band_gap_with_spin_orbit_eV": 7.51}, "structure": {"cell": {"a": 4.669, "b": 5.028, "c": 20.583, "beta": 94.04}, "sites": [["C", "4e", 0.0498, 0.1343, 0.0135], ["C", "4e", 0.2682, 0.1133, 0.0718], ["C", "4e", 0.3105, 0.1294, 0.3188], ["C", "4e", 0.3693, 0.1174, 0.5982], ["C", "4e", 0.4089, 0.6398, 0.8442], ["H", "4e", 0.0258, 0.2697, 0.2525], ["H", "4e", 0.1365, 0.749, 0.4728], ["H", "4e", 0.1424, 0.25, 0.9749], ["H", "4e", 0.1764, -0.0002, 0.1109], ["H", "4e", 0.2185, 0.2445, 0.3577], ["H", "4e", 0.1845, 0.0034, 0.613], ["H", "4e", 0.222, 0.7477, 0.3584], ["H", "4e", 0.4539, 0.5021, 0.558], ["H", "4e", 0.4944, 0.2427, 0.3029], ["H", "4e", 0.4584, 0.0024, 0.559], ["H", "4e", 0.5007, 0.748, 0.3051], ["O", "4e", 0.1003, 0.0939, 0.2657]], "relaxed_in": "r²SCAN+rVV10", "starting_structure": "a measured one from the Crystallography Open Database"}, "ground_state": {"method": "r²SCAN+rVV10", "program": "dft", "energy_above_hull_meV_per_atom": 69, "band_gap_eV": 6.26, "magnetic_order": "none"}, "notes_on_the_results": {"notes": ["Spin–orbit coupling doesn't change the gap in r²SCAN on this structure, and so is taken not to change HSE06's.", "The remaining notes are on the crystal's structure and ground state.", "Its volume ends 10% smaller than in the measured structure from which it began. The calculation leaves out thermal and zero-point expansion."]}, "run_times": {"this_property": ["HSE06 single point with band energies (68 atoms, 18 k-points, bands at 8 k-points): 25 s on 16 vCPUs (AMD EPYC).", "r²SCAN single point, 2 runs (68 atoms): 5 s (24 k-points) and 11 s (84 k-points) on 16 vCPUs (AMD EPYC).", "r²SCAN single point with band energies, 2 runs (68 atoms, 24 k-points): 5 s (bands at 25 k-points) and 15 s (bands at 68 k-points) on 16 vCPUs (AMD EPYC).", "r²SCAN+SOC single point with band energies (68 atoms, 24 k-points, with a search for the band edges over many further k-points): 19 s on 16 vCPUs (Intel Xeon).", "Together these used 21 vCPU-minutes.", "Of these, the runs added for a study of the band edges with spin–orbit coupling (methods run: r²SCAN, r²SCAN+SOC) used 15 vCPU-minutes.", "A calculation may also rest on runs that weren't added for it."]}}